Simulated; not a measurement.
{"formula": "Ag2InBSe4", "space_group": "I-4", "property": "surface energy and band edges", "of": {"face": "(1 1 0)", "terminations": ["AgBSe2, with Se at 1.73 Å beneath it as cut", "Se, with AgIn at 0.36 Å beneath it as cut"]}, "method": {"name": "r²SCAN on a slab, with HSE06 for the band edges that are marked so", "program": "dft", "known_error": "In our tests on ten faces, ionisation energies were on average 0.4 eV off in HSE06 and 0.8 in r²SCAN, and up to 1.1 and 1.7 too low (MgO), and seven faces' affinities 0.3 and 0.4 eV off on average, and up to 0.9 and 1.2; the surface energy is untested."}, "notes": ["The cut breaks 4.5 Ag–Se (2.62 to 2.71 Å), 2.2 B–Se (2.08 Å) and 2.2 In–Se (2.61 Å) bonds per nm², for the two new faces together.", "The slab's two sides differ, so its energy and stress are their means, and any pair of numbers is in the order of the terminations.", "The slab is bare and stoichiometric. A learned potential (PET-OMat) chose its cut and starting positions, from which r²SCAN relaxed it, with its middle held. A reconstruction may have been missed.", "The remaining notes are on the crystal's structure and ground state.", "r²SCAN puts Cu's and Ag's filled d levels too high, so such a compound's gap is typically 0.6 to 1.1 eV too narrow, and can close."], "values": {"mean_surface_energy_J_per_m2": 0.29, "ionisation_energy_eV": [5.71, 5.51], "electron_affinity_eV": [4.77, 4.58], "ionisation_energy_hse06_eV": [6.09, 5.88], "electron_affinity_hse06_eV": [4.58, 4.37], "mean_tensile_surface_stress_averaged_over_directions_N_per_m": 0.6, "outer_atoms_move_out_from_slab_middle_A": [{"Se": {"least": 0.03, "greatest": 0.41}, "Ag": -0.53, "B": -0.5}, {"Se": 0.32}]}, "structure": {"cell": {"a": 5.929, "c": 10.691}, "sites": [["Ag", "2a", 0, 0, 0], ["Ag", "2c", 0, 0.5, 0.25], ["In", "2b", 0, 0, 0.5], ["B", "2d", 0, 0.5, 0.75], ["Se", "8g", 0.2073, 0.2938, 0.8573]], "relaxed_in": "r²SCAN", "starting_structure": "a calculated one, made by putting other elements into a structure from the Materials Project or the Crystallography Open Database and relaxing it with the learned potential PET-OMat", "slab": {"atoms": 40, "thickness_A": 21.0, "surface_cell": {"a": 6.79, "b": 6.79, "gamma": 103.8}}}, "ground_state": {"method": "r²SCAN", "program": "dft", "energy_above_hull_meV_per_atom": 32, "magnetic_order": "none"}, "run_times": {"this_property": ["The learned potential PET-OMat, first guess at the structure, which DFT may not use (8 atoms): 12 s on 4 vCPUs (AMD EPYC).", "The learned potential PET-OMat, screening and relaxations of candidate slabs, 3 runs (at most 128 atoms): from 2.2 min (1 face) to 9.1 min (13 faces) on 16 vCPUs (AMD EPYC), summing to 14 min.", "r²SCAN single point, 14 runs: from 23 s (16 atoms, 85 k-points) to 15 min (144 atoms, 20 k-points, cell with vacuum) on 16 vCPUs (AMD EPYC), summing to 33 min.", "r²SCAN single point, 5 runs: from 49 s (8 atoms, 225 k-points) to 63 s (24 atoms, 9 k-points, cell with vacuum) on 4 vCPUs (AMD EPYC), summing to 4.9 min.", "r²SCAN relaxation in a fixed cell, 6 runs (cell with vacuum): from 43 s (24 atoms, 16 k-points, 5 steps) to 3.1 min (72 atoms, 8 k-points, 7 steps) on 16 vCPUs (AMD EPYC), summing to 8.9 min.", "r²SCAN single point with band energies, 3 runs (cell with vacuum): from 88 s (32 atoms, 25 k-points, bands at 29 k-points) to 4.1 min (72 atoms, 10 k-points, bands at 22 k-points) on 16 vCPUs (AMD EPYC), summing to 8.0 min.", "r²SCAN single point with band energies, 2 runs (8 atoms, bands at 1 k-point): 12 s (75 k-points) and 15 s (5×5×5 k-mesh) on 4 vCPUs (AMD EPYC).", "HSE06 single point with band energies (8 atoms, 75 k-points, bands at 1 k-point): 33 s on 16 vCPUs (AMD EPYC).", "HSE06 single point, 2 runs (24 atoms, 9 k-points, cell with vacuum): 6.7 to 11 min each on 16 vCPUs (AMD EPYC).", "HSE06 single point (48 atoms, 6 k-points, cell with vacuum): 38 min on 32 vCPUs (AMD EPYC).", "Together these used 42 vCPU-hours.", "These runs were for 4 cuts of its faces together."]}}